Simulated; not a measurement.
{"formula": "SrIr2", "space_group": "Fd-3m", "property": "shifts of the vibrations at Γ with pressure", "method": {"name": "harmonic modes at Γ, from force constants by displacements in r²SCAN, in cells with 2% less and more volume, with the shape and atoms relaxed, in the same magnetic order", "program": "The DFT code, with our own scripts for the modes and their slopes", "known_error": "In our only test on a metal, Sb, the slope was nearly twice the measured one, while in 14 insulators without moments, half of 62 measured slopes, all under 10 cm⁻¹ per GPa, were met within 0.4."}, "notes": ["A Grüneisen parameter is −d ln ν/d ln V, and a slope is that times the frequency over the bulk modulus, both at zero pressure and 0 K.", "Under 50 cm⁻¹ neither a Grüneisen parameter nor a slope counts as a value, since a small error in the forces can change them much.", "In our tests, two codes' Grüneisen parameters differed by up to 0.15 for lines above 170 cm⁻¹, and mostly by up to 0.4 for those from 90 to 150, and none under 90 was compared. For a line near 90 cm⁻¹ that pressure softens fast, they were −5.9 and −4.4.", "In our tests on 20 non-magnetic metals in r²SCAN, 1.5 times the k-points along each axis changed the highest line's Grüneisen parameter by 3% or less in 18, and by 10 and 14% in the other two.", "The k-points can move a metal's low modes far: in our tests a denser mesh raised one by half in one metal, and made a large imaginary one real in another.", "The values leave out spin–orbit coupling.", "The remaining notes are on the crystal's structure and ground state.", "A real form can lie above another if it is made at high pressure or temperature. DFT can also misrank two forms, as r²SCAN puts rutile above anatase, and hcp Co above bcc."], "caution": "Some of these results are doubtful; see the notes after them.", "structure": {"origin_choice": 2, "cell": {"a": 7.7}, "sites": [["Sr", "8a", 0.125, 0.125, 0.125], ["Ir", "16d", 0.5, 0.5, 0.5]], "relaxed_in": "r²SCAN", "starting_structure": "a calculated one from the Materials Project"}, "values": {"highest_mode_slope_cm-1_per_GPa": 3.6, "highest_mode_gruneisen_parameter": 3.06, "least_gruneisen_parameter_of_modes_from_50_cm-1": -0.2, "modes": [{"frequency_cm-1": 16, "symmetry": "T1u", "allowed_in": "infrared", "gruneisen_parameter": null, "slope_cm-1_per_GPa": null, "kinetic_energy_and_motion": "Ir 91%"}, {"frequency_cm-1": 67, "symmetry": "Eu", "allowed_in": "neither Raman nor infrared", "gruneisen_parameter": 3.7, "slope_cm-1_per_GPa": 1.6, "kinetic_energy_and_motion": "Ir 100%"}, {"frequency_cm-1": 101, "symmetry": "T2u", "allowed_in": "neither Raman nor infrared", "gruneisen_parameter": -0.2, "slope_cm-1_per_GPa": -0.2, "kinetic_energy_and_motion": "Ir 100%"}, {"frequency_cm-1": 153, "symmetry": "T1u", "allowed_in": "infrared", "gruneisen_parameter": 2.0, "slope_cm-1_per_GPa": 1.9, "kinetic_energy_and_motion": "Sr 73%, Ir 27%"}, {"frequency_cm-1": 166, "symmetry": "T2g", "allowed_in": "Raman", "gruneisen_parameter": 1.2, "slope_cm-1_per_GPa": 1.3, "kinetic_energy_and_motion": "Sr 100%"}, {"frequency_cm-1": 188, "symmetry": "A2u", "allowed_in": "neither Raman nor infrared", "gruneisen_parameter": 3.06, "slope_cm-1_per_GPa": 3.6, "kinetic_energy_and_motion": "Ir 100%"}], "bulk_modulus_GPa": 160}, "measured": ["Measured: bulk modulus 148.7 GPa (cubic Laves phase C15 (MgCu2 type))."], "ground_state": {"method": "r²SCAN", "program": "dft", "energy_above_hull_meV_per_atom": 52, "magnetic_order": "ferromagnetic"}, "notes_on_the_results": {"notes": ["The line at 16 cm⁻¹ would turn imaginary within the range of volume, so its slope holds only close to the relaxed crystal.", "If it's really a metal, free electrons largely hide the infrared lines.", "The lowest frequency is too near zero to tell whether the crystal would distort, since for such a vibration a real one under 20 cm⁻¹ can't be told from an imaginary one.", "A separate calculation of its harmonic spectrum, by frozen waves, found no imaginary mode at its own wavevectors.", "The remaining notes are on the crystal's structure and ground state.", "The crystal lies 52 meV per atom above another structure of this formula, one from our own calculations in space group P4_132.", "DFT often gives a metal weak moments that the real one lacks, so this one's may not be real.", "Spin–orbit coupling takes the ground state's density of states at the Fermi level from 0.63 to 0.91 per eV per atom. So large a change may come from a sharp peak, and is then unreliable.", "Spin–orbit coupling takes the ground state's largest spin moment from 0.26 to 0.15 μB."]}, "run_times": {"this_property": ["r²SCAN relaxation in a fixed cell, 3 runs (6 atoms, 9×9×9 k-mesh, spin-polarised, 1 step): 6 to 8 s each on 16 vCPUs (AMD EPYC), summing to 20 s.", "r²SCAN finite-difference Γ-point phonons with their ground state, 3 runs (6 atoms, 9×9×9 k-mesh, spin-polarised): 41 to 55 s each on 16 vCPUs (AMD EPYC), summing to 2.5 min.", "Together these used 45 vCPU-minutes."]}}